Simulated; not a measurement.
{"formula": "Na4CeHo3S8", "space_group": "R-3m", "property": "relaxed structure and formation energy", "method": {"name": "r²SCAN", "program": "our DFT code", "known_error": "On compounds of trivalent lanthanides with 4f in the core in our tests, it missed measured volumes by 1.5% and five formation enthalpies by 0.1 eV per atom on average. Its competing phases and elements may have used any of our builds. Put on one zero, their energies agreed within 0.13 meV per atom in nine of ten, but about one magnetic run in fifty ended in another state."}, "notes": ["A learned potential took the relaxation's first steps, and DFT finished it. No distortion of lower symmetry was looked for, except any that an order of spins or orbitals brings, so the crystal may be unstable against one.", "The hull is built from a list of measured and predicted phases of these elements, in the same method. Most of those were relaxed by a learned potential and then loosely by DFT, which in a few left the potential's cell as it was.", "A label such as Na1 counts that element's sites, in the structure's order.", "The formation energy is relative to bcc Na, fcc Ce, hcp Ho (taken without spin, though weak 5d moments would lower that metal by about 20 meV per atom in r²SCAN with 4f frozen) and orthorhombic S₈.", "Our list of phases has no other structure of this formula, so none was compared.", "Ho is calculated as trivalent, with its 4f electrons held in the core, so their moment and levels are left out. Its PAW file is pslibrary's, regenerated with an added f projector that was set by agreement with VASP.", "Holding 4f in the core leaves false steps in formation energy from one lanthanide to the next. The energy above the hull mostly cancels these steps. r²SCAN leaves the 4f electron of trivalent Ce at the Fermi level, which can make an insulator a metal. A partly filled 4f shell has several states in r²SCAN, and a calculation can end in one that is up to 0.1 eV per atom above the lowest. A frozen 4f shell overstates the lanthanides' contraction. In our r²SCAN tests against measured cells, insulators' volumes were typically 2% too large with Pr or Nd and 1 to 2% too small with Dy to Tm, against 0.5% too large with Y, La or Lu.", "Beside the open 4f shell of trivalent Ce, Eu or Yb, the gap in r²SCAN usually opens at the 4f levels, and was 4 to 8 times too narrow in our tests on five oxides.", "r²SCAN can choose the wrong magnetic order, or give one to a crystal that really has none.", "The moment on Ce is the spin alone, without the orbital moment, which opposes the spin and is usually larger."], "caution": "Some of these results are doubtful; see the notes after them.", "values": {"formation_energy_eV_per_atom": -2.13, "energy_above_hull_meV_per_atom": 8, "band_gap_eV": 0.69, "density_g_per_cm3": 4.44, "volume_Å3_per_atom": 22.97, "magnetic_order_without_the_4f_moments_of_Ho": "ferromagnetic", "kind_of_order_is_decided_in_this_method": false, "net_moment_without_the_4f_moments_of_Ho_μB_per_formula_unit": 1.0, "dimensions_of_bonding": 3, "is_polar": false, "nearest_neighbours_Å": {"Ho–S": 2.74, "Ce–S": 2.83, "Na–S": 2.87}, "neighbours": {"Na1": "6 S at 2.87 Å [NaS₆ octahedron, angles 85 to 95°]", "Na2": "6 S (2 at 2.94 and 4 at 2.95 Å) [NaS₆ octahedron, angles 86 to 94°]", "Ce": "6 S at 2.83 Å [CeS₆ octahedron, angles 86 to 94°]", "Ho": "6 S (4 at 2.74 and 2 at 2.75 Å) [HoS₆ octahedron, angles 86 to 94°]", "S1": "3 Ho at 2.75 Å and 3 Na at 2.94 Å", "S2": "2 Ho at 2.74 Å, 1 Ce at 2.83 Å and 3 Na (1 at 2.87 and 2 at 2.95 Å)"}, "lowest_mixture_of_other_formulas": [{"formula": "NaHoS2", "space_group": "R-3m", "share_of_atoms": 0.75, "formation_energy_eV_per_atom": -2.152, "structure_is_from": "the Materials Project"}, {"formula": "NaCeS2", "space_group": "R-3m", "share_of_atoms": 0.25, "formation_energy_eV_per_atom": -2.094, "structure_is_from": "the Materials Project"}], "energy_above_that_mixture_meV_per_atom": 8}, "structure": {"cell": {"a": 8.009, "c": 19.848}, "sites": [["Na", "3a", 0, 0, 0], ["Na", "9e", 0.5, 0, 0], ["Ce", "3b", 0, 0, 0.5], ["Ho", "9d", 0.5, 0, 0.5], ["S", "6c", 0, 0, 0.242], ["S", "18h", 0.1616, 0.8384, 0.0901]], "relaxed_in": "r²SCAN", "before_relaxation": {"source": "a calculated one from the Alexandria database", "space_group": "R-3m", "cell": {"a": 8.024, "c": 20.007}, "sites": [["Na", "3a", 0, 0, 0], ["Na", "9e", 0.5, 0, 0], ["Ce", "3b", 0, 0, 0.5], ["Ho", "9d", 0.5, 0, 0.5], ["S", "6c", 0, 0, 0.2417], ["S", "18h", 0.1626, 0.8374, 0.0906]]}}, "notes_on_the_results": {"notes": ["Another state ties with parallel spins, which are shown by convention.", "Through its 6 S, Na1 shares edges with 6 Na and 6 Ho, and corners with 6 Ce. Through its 6 S, Na2 shares edges with 6 Na, 2 Ce and 4 Ho, and corners with 6 Ho. Through its 6 S, Ce shares edges with 6 Na and 6 Ho, and corners with 6 Na. Through its 6 S, Ho shares edges with 6 Na, 2 Ce and 4 Ho, and corners with 6 Na.", "The magnetic order is undecided, since the lowest states are too close to rank with confidence. The spins lie 8.0 Å or more apart and hardly couple, so they would be paramagnetic at all but the lowest temperatures.", "Whether the band gap is direct is left open, since the calculated cell is nearly 4 copies of a smaller one, whose bands it folds together."]}, "run_times": {"relaxation_and_ground_state": ["The learned potential PET-OMat, first guess at the structure, which DFT may not use (16 atoms): 11 s on 4 vCPUs (AMD EPYC).", "Our DFT code, r²SCAN single point, 2 runs (16 atoms, 3×3×3 k-mesh): 5 s (light settings) and 15 s (spin-polarised) on 4 vCPUs (AMD EPYC).", "Our DFT code, r²SCAN relaxation (16 atoms, 4×4×4 k-mesh, spin-polarised, 6 steps): 33 s on 16 vCPUs (AMD EPYC).", "Our DFT code, r²SCAN single point, 6 runs (spin-polarised): from 9 s (32 atoms, 25 k-points, light settings) to 33 s (32 atoms, 64 k-points) on 16 vCPUs, summing to 2.0 min.", "Our DFT code, r²SCAN single point, 3 runs (16 atoms, spin-polarised, light settings): from 12 s (3×3×3 k-mesh) to 17 s (4×4×4 k-mesh) on 4 vCPUs (AMD EPYC), summing to 45 s.", "Our DFT code, r²SCAN single point with band energies, 2 runs (16 atoms, 128 k-points, spin-polarised): 14 s (bands at 28 k-points) and 18 s (bands at 60 k-points) on 16 vCPUs (AMD EPYC).", "Together these used 54 vCPU-minutes."]}}